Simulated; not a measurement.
{"fragment": "O2", "formula": "O2", "face": "γ-TiAl(110)", "about": "Part of a network of reactions for the thermal atomic layer deposition of TiAl on itself. The slab was cut from the crystal at rev-vdW-DF2's lattice (a = 2.808, c = 4.064 Å), and is 8.4 Å thick, with its lowest 57% of atoms held and Al outermost. Its indices are those of the usual four-atom cell, whose a is √2 times that one. In rev-vdW-DF2 it had the lowest surface energy, by only 1 to 3%, of 8 endings of 5 low-index faces that aren't polar, each in its smallest cell, at chemical potentials midway between those of the film's equilibria with its two neighbouring solids. In rev-vdW-DF2's tests of this slab with Cl, CO and an adatom, a finer k-mesh than the energies' moved an energy of adsorption by up to 0.02 eV (1.3%), a wider cell (where the site was the same) by 0.02 eV (1.4%), and more held layers by 0.09 eV (6.0%), where the percentages are of those energies' mean size. The film is taken to be this form of the crystal, though it may grow in another, or be amorphous. The clean slab has no moment in rev-vdW-DF2, but r²SCAN+rVV10 has a magnetic state that is 5 meV an atom lower, which isn't used.", "method": "Plane-wave PAW DFT. rev-vdW-DF2 made the structures and vibrations, from starts that learned potentials proposed, and r²SCAN+rVV10, optB88-vdW and RPBE are single points on those structures. optB88-vdW is close kin to rev-vdW-DF2, so their agreement shows little, and RPBE has no dispersion, so it binds large fragments too weakly. A star marks what is adsorbed. Each fragment is alone in its cell on a clean face, where a film that grows is crowded and rough. Energies are electronic, with no zero-point energy unless they say so. The slab is Al48Ti36, with its lowest 48 atoms held, in a cell of 1.37 nm² by 25 Å, with a dipole correction. Its k-mesh is 2×2 shifted for structures and 3×3 for energies, which are extrapolated from a Gaussian smearing of 0.2 eV. Each energy had a search for lower electronic states. rev-vdW-DF2's also tested for a magnet, and the other methods have spin only where it found one. Free molecules and solids were relaxed in rev-vdW-DF2 too, in cells and meshes of their own, and each method has one cutoff for them and the slab. Atoms count as bonded within 1.22 times the sum of their covalent radii plus 0.1 Å, and hollows of different stacking aren't told apart. Wavenumbers are with the slab held still, so by the reduced mass the stretch of a bond to one of its atoms is too low, by up to about half where that atom is much the lighter.", "search": "The learned potential PET-MAD relaxed 40 starts, which were made by bringing the free molecule down onto the face, so a form that lies behind a barrier isn't among them. Another learned potential relaxed 48 more starts. DFT relaxed 4 of the proposed structures.", "known_errors": ["Against 9 binding energies of H, O and small molecules on Ru, Rh and Ir, derived from measurements, the mean absolute error was 0.33 eV (29% of the mean size) in rev-vdW-DF2, 0.49 (43%) in r²SCAN+rVV10, 0.33 (29%) in optB88-vdW and 0.29 (25%) in RPBE. In rev-vdW-DF2, all of them were too strong. RPBE's error is mostly that of NH₃ and two alkanes, which it binds too weakly or not at all. In rev-vdW-DF2, 7 differences between them of over 0.2 eV (0.61 on average) were 25% off, and 100% had the right sign. So rev-vdW-DF2 missed our pass mark (0.2 eV and 25%, with differences under 50% off and 85% right in sign). Trends between faces are barely tested. No measured case had a halogen, a precursor or a large ligand, or was on Mo or a compound.", "A random 75 early fragments were searched again, about three times as hard and from another seed. In rev-vdW-DF2 that found a state over 0.1 eV lower (3% of a mean formation energy) in 6 of them, by at most 0.8 eV. The larger ones among them had had about 50 to 65 starts on PET-MAD, where later ones have 112."], "first_starts_that_became_something_else_on_PET-MAD": {"2 O*": 40}, "in_rev-vdW-DF2": {"bonded": "O to 1 Al (×2)", "bonds_to_the_slab_Å": {"O1–Al(s)": [1.81], "O2–Al(s)": [1.81]}, "own_bonds_Å": {"O1–O2": 1.47}, "bader_charge_e": "not given, as its basins were doubtful", "work_function_eV": {"clean": 4.29, "with_it": 4.98}, "largest_move_of_a_slab_atom_Å": 0.6, "wavenumbers_cm-1": "94i 45 214 436 488 773", "structure_Å": "O1 0.00 0.00 1.96; O2 -1.47 0.00 1.96; Al(s) 0.81 -0.01 0.35; Al(s) -2.28 0.00 0.35"}, "doubts": ["Some of these results are doubtful; see the notes after them."], "notes_on_the_results": {"doubts": ["It has an imaginary mode, of 94i cm⁻¹, so a lower structure may lie near.", "In DFT 3 of its 4 starts didn't stay whole, and the lowest of those became 2 O*, so this minimum may be a high and short-lived one, whose energy is no guide to how strongly the face binds it."]}, "run_times": ["a search for a fragment's poses with the learned potential PET-MAD (86 atoms): 199 s on 16 vCPUs (AMD EPYC).", "relaxations with a learned potential, and not DFT (86 atoms): 7 s on one shared H100.", "rev-vdW-DF2 relaxation of a slab, 6 runs (84 to 86 atoms): 24 to 1,926 s each on 16 vCPUs (AMD EPYC, Intel Xeon).", "rev-vdW-DF2 single point on a slab, with a search for lower electronic states, 3 runs (84 to 86 atoms): 22 to 260 s each on 16 vCPUs (AMD EPYC).", "r²SCAN+rVV10 single point on a slab, with a search for lower electronic states, 2 runs (84 to 86 atoms): 85 to 119 s each on 16 vCPUs (AMD EPYC).", "optB88-vdW single point on a slab, with a search for lower electronic states, 2 runs (84 to 86 atoms): 35 to 83 s each on 16 vCPUs (AMD EPYC, Intel Xeon).", "RPBE single point on a slab, with a search for lower electronic states, 2 runs (84 to 86 atoms): 26 to 120 s each on 16 vCPUs (AMD EPYC, Intel Xeon).", "rev-vdW-DF2 force constants of an adsorbate by finite differences in the DFT code (86 atoms): 356 s on 16 vCPUs (Intel Xeon)."]}